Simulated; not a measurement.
{"formula": "CaMg30CoO32", "space_group": "P4/mmm", "property": "electric field gradients and quadrupole couplings", "method": {"name": "r²SCAN+U (U = 2.3 eV on Co)", "program": "dft", "known_error": "In our tests on 74 crystals, none a known magnet or with a U, 83 quadrupole couplings lay typically 10% from the measured ones, but small ones can be far off, and in four salts with nearly degenerate d orbitals Fe's Mössbauer splittings were mostly 1.6 to 3 times too large."}, "notes": ["The gradients are for atoms at rest. Vzz is the tensor's principal value of largest size. A coupling is the size of eQVzz/h, for the isotope's tabulated quadrupole moment Q (Stone, IAEA, INDC(NDS)-0833, 2021). A site's number counts its element's sites in the structure's order.", "The remaining notes are on the crystal's structure and ground state.", "In our tests on oxides, the gap in r²SCAN with a U missed measured ones by 0.5 eV on average, and was about as often too wide as too narrow.", "r²SCAN+U can choose the wrong magnetic order, or give one to a crystal that really has none."], "caution": "Some of these results are doubtful; see the notes after them.", "values": {"sites": {"Ca": {"Vzz_1e21_V_per_m2": 0.05, "asymmetry": 0.06, "isotope": "43Ca", "quadrupole_coupling_size_MHz": 0.05, "highest_NQR_line_MHz": 0.011}, "Mg1": {"Vzz_1e21_V_per_m2": -1.85, "asymmetry": 0.0, "isotope": "25Mg", "quadrupole_coupling_size_MHz": 8.91, "highest_NQR_line_MHz": 2.67}, "Mg2": {"Vzz_1e21_V_per_m2": -0.167, "asymmetry": 0.04, "isotope": "25Mg", "quadrupole_coupling_size_MHz": 0.803, "highest_NQR_line_MHz": 0.241}, "Mg3": {"Vzz_1e21_V_per_m2": 0.28, "asymmetry": 0.13, "isotope": "25Mg", "quadrupole_coupling_size_MHz": 1.37, "highest_NQR_line_MHz": 0.408}, "Mg4": {"Vzz_1e21_V_per_m2": -1.8, "asymmetry": 0.1, "isotope": "25Mg", "quadrupole_coupling_size_MHz": 8.67, "highest_NQR_line_MHz": 2.6}, "Mg5": {"Vzz_1e21_V_per_m2": 0.26, "asymmetry": 0.64, "isotope": "25Mg", "quadrupole_coupling_size_MHz": 1.23, "highest_NQR_line_MHz": 0.344}, "Mg6": {"Vzz_1e21_V_per_m2": 0.062, "asymmetry": 0.81, "isotope": "25Mg", "quadrupole_coupling_size_MHz": 0.299, "highest_NQR_line_MHz": 0.081}, "Mg7": {"Vzz_1e21_V_per_m2": -0.193, "asymmetry": 0.64, "isotope": "25Mg", "quadrupole_coupling_size_MHz": 0.929, "highest_NQR_line_MHz": 0.261}, "Mg8": {"Vzz_1e21_V_per_m2": 0.047, "asymmetry": 0.33, "isotope": "25Mg", "quadrupole_coupling_size_MHz": 0.225, "highest_NQR_line_MHz": 0.066}, "Co": {"Vzz_1e21_V_per_m2": 10.7, "asymmetry": 0.08, "Vzz_axis": "at 55° to its shortest bond (to O)", "isotope": "59Co", "quadrupole_coupling_size_MHz": 108, "highest_NQR_line_MHz": 23.2}, "O1": {"Vzz_1e21_V_per_m2": -2.62, "asymmetry": 0.0, "isotope": "17O", "quadrupole_coupling_size_MHz": 1.62, "highest_NQR_line_MHz": 0.486}, "O2": {"Vzz_1e21_V_per_m2": 1.54, "asymmetry": 0.31, "isotope": "17O", "quadrupole_coupling_size_MHz": 0.955, "highest_NQR_line_MHz": 0.281}, "O3": {"Vzz_1e21_V_per_m2": 0.39, "asymmetry": 0.26, "isotope": "17O", "quadrupole_coupling_size_MHz": 0.242, "highest_NQR_line_MHz": 0.071}, "O4": {"Vzz_1e21_V_per_m2": -2.61, "asymmetry": 0.01, "isotope": "17O", "quadrupole_coupling_size_MHz": 1.62, "highest_NQR_line_MHz": 0.485}, "O5": {"Vzz_1e21_V_per_m2": 0.41, "asymmetry": 0.28, "isotope": "17O", "quadrupole_coupling_size_MHz": 0.255, "highest_NQR_line_MHz": 0.075}, "O6": {"Vzz_1e21_V_per_m2": 1.57, "asymmetry": 0.5, "isotope": "17O", "quadrupole_coupling_size_MHz": 0.973, "highest_NQR_line_MHz": 0.28}, "O7": {"Vzz_1e21_V_per_m2": -0.142, "asymmetry": 0.3, "isotope": "17O", "quadrupole_coupling_size_MHz": 0.088, "highest_NQR_line_MHz": 0.026}, "O8": {"Vzz_1e21_V_per_m2": -0.075, "asymmetry": 0.95, "isotope": "17O", "quadrupole_coupling_size_MHz": 0.046, "highest_NQR_line_MHz": 0.012}}}, "structure": {"cell": {"a": 8.459, "c": 8.46}, "sites": [["Ca", "1a", 0, 0, 0], ["Mg", "1b", 0, 0, 0.5], ["Mg", "1d", 0.5, 0.5, 0.5], ["Mg", "2e", 0, 0.5, 0.5], ["Mg", "2f", 0, 0.5, 0], ["Mg", "4j", 0.2531, 0.2531, 0], ["Mg", "4k", 0.2504, 0.2504, 0.5], ["Mg", "8s", 0.2531, 0, 0.253], ["Mg", "8t", 0.2504, 0.5, 0.2503], ["Co", "1c", 0.5, 0.5, 0], ["O", "2g", 0, 0, 0.2626], ["O", "2h", 0.5, 0.5, 0.2536], ["O", "4i", 0, 0.5, 0.2523], ["O", "4l", 0.2625, 0, 0], ["O", "4m", 0.2521, 0, 0.5], ["O", "4n", 0.2492, 0.5, 0], ["O", "4o", 0.2504, 0.5, 0.5], ["O", "8r", 0.2502, 0.2502, 0.2497]], "relaxed_in": "r²SCAN+U (U = 2.3 eV on Co)", "starting_structure": "a calculated one from the Materials Project"}, "ground_state": {"method": "r²SCAN+U", "program": "dft", "energy_above_hull_meV_per_atom": 17, "magnetic_order": "ferromagnetic", "kind_of_order_is_decided_in_this_method": false}, "notes_on_the_results": {"notes": ["By Löwdin's projections, Co's d orbitals hold 7.28 electrons, and dxy + dx²−y² − (dxz + dyz)/2 − dz² is +0.41, with z along the axis of Vzz. These counts move charge from anions to cations, so they compare only between sites with like neighbours, and to about 0.03 electron. A positive imbalance makes Vzz more positive, but uneven p orbitals, which aren't counted, often outweigh it.", "The gradients are those of the magnetic state, whose order, uneven filling of the orbitals or slight distortion can give a site a gradient or an asymmetry that the structure's symmetry forbids. Where it makes a site's atoms differ, the largest is given. Vzz runs from −0.07 to +0.07 at O8. An NQR line leaves out the hyperfine field of that order, which would split it.", "Where the asymmetry is near 1, Vzz's sign and axis say little.", "The remaining notes are on the crystal's structure and ground state.", "The magnetic order is undecided, since the lowest states are too close to rank with confidence. The spins lie 8.5 Å or more apart and hardly couple, so they would be paramagnetic at all but the lowest temperatures.", "The electrons with a U may settle in several states, and this is the lowest that a search found in this cell."]}, "run_times": {"this_property": ["r²SCAN+U single point with electric field gradients (64 atoms, 96 k-points, spin-polarised): 3.0 min on 16 vCPUs (Intel Xeon).", "r²SCAN+U single point (64 atoms, 96 k-points, spin-polarised): 4.2 min on 16 vCPUs (Intel Xeon).", "Together these used 1.9 vCPU-hours."]}}